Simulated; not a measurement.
{"formula": "C3H6N2O", "space_group": "I4_1/a", "property": "Bader charges", "method": {"name": "r²SCAN+rVV10, with Bader's analysis of the density", "program": "our DFT code", "known_error": "In our tests on over 100 crystals, our DFT code's and VASP's mean charges of an element differed by 0.01 e in the median, and by about 0.3 e at most, in perchlorates, where our DFT code's match a calculation with all the electrons."}, "notes": ["Sites are numbered by element in the order of the structure's list, and are given only where an element's atoms differ by 0.05 e or more.", "A Bader charge is not an oxidation state: in a salt it's usually smaller, and in an alloy it also counts how the atoms share the space.", "Our own script averages the atoms' charges, and gives any maximum of the density on a bond between two like atoms of a non-metal or metalloid to those atoms.", "The remaining notes are on the crystal's structure and ground state.", "In a crystal of molecules, the gap in r²SCAN+rVV10 was typically 35 to 45% narrower than by G₀W₀ in our tests."], "values": {"mean_charges_e": {"C": 0.9, "H": 0.19, "O": -1.29, "N": -1.26}, "charges_of_unlike_sites_e": {"C1": 1.96, "C2": 0.37, "H1": 0.49, "H2": 0.04, "H3": 0.02}, "mean_basin_volumes_Å3": {"C": 6.3, "H": 4.9, "O": 15.5, "N": 14.0}}, "structure": {"origin_choice": 2, "cell": {"a": 7.516, "c": 13.039}, "sites": [["C", "8e", 0, 0.25, 0.3251], ["C", "16f", 0.0079, 0.1482, 0.7575], ["H", "16f", 0.0132, 0.5191, 0.893], ["H", "16f", 0.086, 0.4145, 0.7051], ["H", "16f", 0.1423, 0.1051, 0.736], ["O", "8e", 0, 0.25, 0.02], ["N", "16f", 0.0308, 0.3944, 0.8642]], "relaxed_in": "r²SCAN+rVV10", "starting_structure": "a measured one from the Crystallography Open Database"}, "ground_state": {"method": "r²SCAN+rVV10", "program": "our DFT code", "energy_above_hull_meV_per_atom": 110, "magnetic_order": "none"}, "run_times": {"this_property": ["Our DFT code, r²SCAN+rVV10 single point with Bader charges (48 atoms, 5×5×5 k-mesh): 18 s on 16 vCPUs (AMD EPYC)."]}}